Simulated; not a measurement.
{"fragment": "H", "formula": "H", "covered_by": "hfac*, 2 in the cell, or 1.3 a nm²", "abbreviations": {"hfac": "hexafluoroacetylacetonate, C5HO2F6"}, "face": "Ru(0001)", "about": "Part of a network of reactions for the thermal atomic layer deposition of Ru on itself. The slab was cut from the crystal at rev-vdW-DF2's lattice (a = 2.711, c = 4.276 Å), and is 6.4 Å thick, with its lowest 50% of atoms held. In rev-vdW-DF2's tests of this slab with Cl, CO and an adatom, a finer k-mesh than the energies' moved an energy of adsorption by up to 0.01 eV (0.5%), a wider cell (where the site was the same) by 0.01 eV (0.6%), and more held layers by 0.07 eV (3.3%), where the percentages are of those energies' mean size.", "method": "Plane-wave PAW DFT in our DFT code. rev-vdW-DF2 made the structures and vibrations, from starts that learned potentials proposed, and r²SCAN+rVV10, optB88-vdW and RPBE are single points on those structures. optB88-vdW is close kin to rev-vdW-DF2, so their agreement shows little. RPBE has no dispersion, so it binds large fragments too weakly, to the slab and to each other. A star marks what is adsorbed. Energies are electronic, with no zero-point energy unless they say so. PET-MAD ran with D3 dispersion. The slab is Ru100, with its lowest 50 atoms held, in a cell of 1.59 nm² by 25 Å, with a dipole correction. Its k-mesh is 2×2 shifted for structures and 3×3 shifted for energies, which are extrapolated from a Gaussian smearing of 0.2 eV. Each energy had a search for lower electronic states. rev-vdW-DF2's also tested for a magnet, and the other methods have spin only where it found one. In a bond or a structure the slab's atoms are marked (s) and the layer's (l), and z is from the slab's highest atom under the layer alone. Atoms count as bonded within 1.22 times the sum of their covalent radii plus 0.1 Å, and hollows of different stacking aren't told apart. Wavenumbers are with the slab held still, so by the reduced mass the stretch of a bond to one of its atoms is too low, by up to about half where that atom is much the lighter. The layer is held still too, so the stretch of a heavy atom's bond to one of its light atoms can be several times too low. The layer's copies are spectators, and whatever the equation names is added to them. Every structure has that same count, which stay whole on the slab but are arranged anew, and its energy is taken against the layer alone, as its own search arranged it, which needn't be the lowest way. What is added can squeeze the spectators into the rest of a small cell, which can cost more than on a wide face at this coverage. Only a metal atom that is added, bare or in a complex, may bond to spectators, and not if one of its ligands is their like. Any other bond to one counts as another species, and so as another step. Whether such a layer would form, or last at a process's temperature, isn't tested here.", "the_layer_alone_in_rev-vdW-DF2": {"copies_by_their_bonds": {"C to 1 Ru (×2); C to 2 Ru; O to 2 Ru (×2)": 2}}, "known_errors": ["Against 9 binding energies of H, O and small molecules on Ru, Rh and Ir, derived from measurements, the mean absolute error was 0.33 eV (29% of the mean size) in rev-vdW-DF2, 0.49 (43%) in r²SCAN+rVV10, 0.33 (29%) in optB88-vdW and 0.29 (25%) in RPBE. In rev-vdW-DF2, all of them were too strong. RPBE's error is mostly that of NH₃ and two alkanes, which it binds too weakly or not at all. In rev-vdW-DF2, 7 differences between them of over 0.2 eV (0.61 on average) were 25% off, and 100% had the right sign. So rev-vdW-DF2 missed our pass mark (0.2 eV and 25%, with differences under 50% off and 85% right in sign). Trends between faces are barely tested. No measured case had a halogen, a precursor or a large ligand, or was on Mo or a compound.", "That check is of clean faces. Among spectators only two values were checked, water's binding among O on Ru and CO's barrier to burning among O on Rh (with 0.44 of a layer, against the measured 0.5), and the mean absolute error was 0.18 eV (20% of the mean size) in rev-vdW-DF2, 0.33 (37%) in r²SCAN+rVV10, 0.18 (21%) in optB88-vdW and 0.27 (30%) in RPBE. These are too few for a pass.", "A lower arrangement may exist. A fragment that is no step's reactant has seldom had such a start.", "Of 161 random states and tops on covered faces, a search twice as long from another seed found one lower by over 0.1 eV for 29 (18%), by 1.12 eV at most, and only a higher one for 25. It found one for 1 of the 2 that had none.", "In 14 random cases with no spin in the narrower cells, VASP's r²SCAN+rVV10 gave the saddles' heights over their two ends within 0.008 eV of this program's on average (1.0% of their mean size), and 0.04 eV at worst."], "search": "The learned potential PET-MAD relaxed 73 starts, and then 32 changes to the lowest. Some were set aside, as it bonded to a spectator (3 starts); a spectator broke up (2 starts). Another learned potential relaxed the lowest again. DFT relaxed 4 of the proposed structures.", "reaction": "0.5 H2(g) → H*", "its_energy_eV": {"covered": {"rev-vdW-DF2": -0.61, "r²SCAN+rVV10": -0.72, "optB88-vdW": -0.55, "RPBE": -0.46, "range": "0.26 eV, 44% of their mean size (0.17 eV without RPBE)", "signs": "agree"}, "clean": {"rev-vdW-DF2": -0.62, "r²SCAN+rVV10": -0.73, "optB88-vdW": -0.56, "RPBE": -0.47}}, "rise_from_the_clean_face_eV": {"rev-vdW-DF2": 0.01, "r²SCAN+rVV10": 0.01, "optB88-vdW": 0.0, "RPBE": 0.01, "range": "0.01 eV, of values near zero (0.01 eV without RPBE)", "signs": "too near zero to tell"}, "in_rev-vdW-DF2": {"bonded": "H to 3 Ru", "bonded_on_the_clean_face": "H to 3 Ru", "bonds_to_the_slab_Å": {"H1–Ru(s)": [1.9, 1.91, 1.91]}, "bader_charge_e": -0.26, "work_function_eV": {"the_layer_alone": 5.59, "with_it": 5.59}, "wavenumbers_cm-1": "783 790 1082", "to_the_nearest_spectators_Å": ["H1–F(l) 4.14", "H1–F(l) 4.31"], "structure_Å": "H1 0.00 0.00 0.97; Ru(s) 1.37 0.79 -0.08; Ru(s) -1.37 0.80 -0.09; Ru(s) 0.01 -1.59 -0.09; F(l) 3.18 -2.15 2.55; F(l) -0.60 -3.95 2.57"}, "notes": ["Some of the clean face's values are from a cell of another width."], "run_times": ["a search for a fragment's layers with the learned potential PET-MAD (212 atoms): 6,185 s on 16 vCPUs (AMD EPYC).", "anneals by molecular dynamics, and relaxations with a learned potential, and not DFT (128 atoms): 89 s on one shared H100.", "relaxations with a learned potential, and not DFT, 2 runs (128 to 129 atoms): 2 s each on one shared H100.", "rev-vdW-DF2 relaxation of a slab in our DFT code, 8 runs (128 to 129 atoms): 179 to 412 s each on 16 vCPUs (AMD EPYC, Intel Xeon).", "a run of our DFT code that needed more memory (128 atoms): 363 s on 16 vCPUs (AMD EPYC).", "rev-vdW-DF2 single point on a slab in our DFT code, with a search for lower electronic states (128 atoms): 447 s on 32 vCPUs (AMD EPYC).", "a search for a fragment's poses with the learned potential PET-MAD (101 atoms): 45 s on 16 vCPUs (AMD EPYC).", "a search for a fragment's poses among spectators with the learned potential PET-MAD (129 atoms): 334 s on 16 vCPUs (AMD EPYC).", "rev-vdW-DF2 single point on a slab in our DFT code, with a search for lower electronic states, 3 runs (128 to 129 atoms): 69 to 3,090 s each on 16 vCPUs (AMD EPYC, Intel Xeon).", "r²SCAN+rVV10 single point on a slab in our DFT code, with a search for lower electronic states, 2 runs (128 to 129 atoms): 574 to 1,297 s each on 16 vCPUs (Intel Xeon).", "optB88-vdW single point on a slab in our DFT code, with a search for lower electronic states, 2 runs (128 to 129 atoms): 141 to 194 s each on 16 vCPUs (AMD EPYC, Intel Xeon).", "RPBE single point on a slab in our DFT code, with a search for lower electronic states, 2 runs (128 to 129 atoms): 119 to 313 s each on 16 vCPUs (AMD EPYC, Intel Xeon).", "rev-vdW-DF2 force constants of an adsorbate by finite differences in our DFT code (129 atoms): 523 s on 16 vCPUs (Intel Xeon)."]}